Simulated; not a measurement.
{"formula": "K4Ce3PaS8", "space_group": "R-3m", "property": "band gap", "method": {"name": "HSE06, without phonons or spin–orbit coupling", "program": "dft", "known_error": "In our tests HSE06 left no gap in two magnets that are measured to have one of about 1 eV or more."}, "notes": ["The calculation keeps the crystal's symmetry, so it could miss a gap that needs orbitals or charges to order, or atoms to pair.", "The remaining notes are on the crystal's structure and ground state.", "Few compounds of Pa have been made, so a missing competing phase is likelier than usual.", "r²SCAN leaves the 4f electron of trivalent Ce at the Fermi level, which can make an insulator a metal. A partly filled 4f shell has several states in r²SCAN, and a calculation can end in one that is up to 0.1 eV per atom above the lowest.", "A partly filled 5f shell has several states in r²SCAN, and a calculation can end in one that is up to 0.1 eV per atom above the lowest, with another gap and another ranking of the magnetic orders.", "r²SCAN puts the filled 5f levels of protactinium too high and the empty ones too low, which can close a gap, and then makes its magnetic order unreliable.", "r²SCAN+rVV10 can give a metal moments that are too large, or that the real one lacks, and can choose the wrong order."], "caution": "The crystal's structure or ground state is in some doubt; see the notes after the results.", "structure": {"cell": {"a": 8.348, "c": 21.87}, "sites": [["K", "3a", 0, 0, 0], ["K", "9e", 0.5, 0, 0], ["Ce", "9d", 0.5, 0, 0.5], ["Pa", "3b", 0, 0, 0.5], ["S", "6c", 0, 0, 0.2378], ["S", "18h", 0.1618, 0.8382, 0.5702]], "relaxed_in": "r²SCAN+rVV10", "starting_structure": "a calculated one from the Alexandria database"}, "values": {"band_gap_eV": 0.0}, "ground_state": {"method": "r²SCAN+rVV10", "program": "dft", "energy_above_hull_meV_per_atom": 28, "band_gap_eV": 0.0, "band_gap_with_spin_orbit_eV": 0.0, "magnetic_order": "ferromagnetic"}, "notes_on_the_results": {"notes": ["It isn't counted as a half-metal in HSE06: the minority spin has a gap of 3.53 eV, but the Fermi level lies at or beyond its upper edge.", "The remaining notes are on the crystal's structure and ground state.", "The ground state's moments on protactinium are the spins alone, without the orbital moments that spin–orbit coupling brings. The real moments on protactinium, and their order, may be quite different, or they may vanish."]}, "run_times": {"this_property": ["HSE06 single point with band energies (16 atoms, 50 k-points, bands at 5 k-points, spin-polarised): 24 min on 16 vCPUs (Intel Xeon).", "HSE06 single point with band energies (16 atoms, 50 k-points, bands at 5 k-points, spin-polarised): 4.3 min on 32 vCPUs (Intel Xeon).", "PBEsol+U single point, 7 runs (16 atoms, 9 k-points, spin-polarised): 15 s to 3.8 min each on 4 vCPUs (Intel Xeon), summing to 17 min.", "PBEsol+U search for the lowest filling of the orbitals (16 atoms, 9 k-points, spin-polarised, light settings): 55 s on 4 vCPUs (Intel Xeon).", "Together these used 9.8 vCPU-hours."]}}